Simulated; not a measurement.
{"molecule": "VCpF", "what": "The cross section and rate for the ionisation of (cyclopentadienyl)fluorovanadium by electrons, with its polarisability, in the gas", "formula": "C5H5FV", "ligands": {"Cp": "cyclopentadienyl"}, "about": "Each species is calculated as one molecule in vacuum, in its lowest form found. Molecules are chosen to fill series, and some have never been made.", "series": ["The ions of MCpF, in the gas", "The ions of VCpX, in the gas", "The ions of VCp₂₋ₙFₙ, in the gas"], "method": {"structure": "The lowest form found of the neutral, a quartet, from starts that the learned potential OrbMol-v2 proposed. It was relaxed in ωB97X-D3(BJ), in PySCF.", "cross_section": "The binary-encounter-Bethe (BEB) model of Kim and Rudd (Phys. Rev. A 50, 3954), a formula with no fitted constant, on the binding and kinetic energies of Hartree–Fock orbitals from PySCF 2.15.1. Those are in def2-TZVP. The level with the largest share (97%) of the orbital that ωB97X-D3(BJ)'s ion lacks is moved to ωB97M-V's vertical ionisation energy, as is any that lies above that, and the others keep Hartree–Fock's energies, which are often too deep. The rates depend strongly on those levels, so they're rougher than the peak. It's the total over all the ions that a collision gives, but leaves out excitation followed by autoionisation. Orbitals of like energies are listed together. Atoms beyond Ne have that basis uncontracted, and SBKJC core potentials, after Huo and Kim (Chem. Phys. Lett. 319, 576). Ionisation from those cores is left out.", "on_G₀W₀'s_levels": "The same sum, on ωB97X-D3(BJ)'s orbitals in that basis, with their binding energies from PySCF's G₀W₀ (density-fitted, by analytic continuation), and with no level moved. Each estimates a band of the photoelectron spectrum, without spin–orbit coupling, though beyond about 20 eV a real band often breaks up into satellites. Levels that DFT puts deeper than 40 eV only keep DFT's energies, and are marked so. A level's make-up is Löwdin's, in the free atoms' orbitals. Each spin has levels of its own, which only roughly stand for the ion's multiplets.", "dipole_and_polarisability": "ωB97M-V without its VV10 term, in PySCF, with all electrons in x2c-TZVPPall and diffuse functions. The polarisability is the electronic part alone, from the dipole in small static fields."}, "checks_against_measurements": ["On 1 measured peak cross section of a transition metal's compound, BEB on Hartree–Fock's levels is off by 0.30 Å² (2.0%), but that is too few to judge. BEB on G₀W₀'s levels is off by 9.7%.", "The rates, and the cross sections away from the peak, aren't checked.", "On 23 measured first photoelectron bands of transition metals' compounds (mostly closed shells), G₀W₀ is off by a mean of 0.25 eV (2.6%) and at most 0.7 eV, which passes the limit of 5% that was set beforehand. Their deeper levels aren't checked.", "On 16 measured polarisabilities (of hydrides, halides, three metallocenes and OsO4), ωB97M-V is off by a mean of 0.31 Å³ (3.6%), which passes the limit of 6% that was set beforehand, as do its trends. It had no case like this one, so this counts as unchecked."], "vertical_ionisation_energy_eV": {"ωB97M-V": 7.43, "PBE0-D3(BJ)": 7.41, "r²SCAN-D4": 7.41, "B2GP-PLYP-D3(BJ)": 7.36, "CCSD(T)": 7.47}, "Hartree–Fock_orbitals_[binding_eV,kinetic_eV,electrons]": [[9.5, 31.1, 2], [9.7, 31.8, 2], [10.7, 106.9, 1, "moved to the ionisation energy"], [11.6, 118.7, 2], [14.8, 36.7, 5], [14.9, 33.1, 1], [15.1, 77.3, 4], [15.5, 36.6, 4], [16.1, 75.3, 1], [16.6, 80.6, 1], [19.8, 27.0, 2], [20.6, 35.9, 4], [26.7, 41.5, 4], [32.4, 39.0, 2], [39.6, 106.5, 2], [50.0, 73.8, 2], [52.0, 72.1, 1], [57.6, 74.0, 3], [83.7, 40.5, 1], [89.5, 40.7, 1], [306.0, 435.9, 10], [712.7, 1013.4, 2]], "BEB_cross_section_Å²": {"8 eV": 0.0289, "10 eV": 0.262, "12 eV": 0.989, "15 eV": 2.08, "20 eV": 4.85, "30 eV": 9.25, "50 eV": 13.2, "70 eV": 14.3, "100 eV": 14.3, "200 eV": 11.9, "500 eV": 7.27, "1000 eV": 4.49}, "its_peak": {"eV": 83, "Å²": 14.5}, "BEB_rate_coefficient_for_Maxwellian_electrons_m³_per_s": {"kT = 2 eV": {"value": 4.9e-16, "with_the_methods'_highest_and_lowest_ionisation_energies": [4.8e-16, 4.9e-16]}, "kT = 3 eV": {"value": 3.3e-15, "with_the_methods'_highest_and_lowest_ionisation_energies": [3.3e-15, 3.3e-15]}, "kT = 5 eV": {"value": 1.9e-14, "with_the_methods'_highest_and_lowest_ionisation_energies": [1.9e-14, 1.9e-14]}, "kT = 10 eV": {"value": 9.5e-14, "with_the_methods'_highest_and_lowest_ionisation_energies": [9.5e-14, 9.6e-14]}}, "on_G₀W₀'s_levels": {"G₀W₀_levels_[binding_eV,kinetic_eV,electrons,make-up]": [[7.7, 98.6, 1, "68% V 3d"], [8.0, 115.7, 2, "95% V 3d"], [9.5, 35.1, 2, "89% C 2p"], [9.7, 37.3, 2, "86% C 2p"], [13.3, 79.5, 5, "89% F 2p"], [13.6, 37.4, 4, "78% C 2p"], [13.6, 72.0, 1, "62% F 2p, 27% C 2p"], [14.0, 36.5, 1, "75% C 2p"], [14.3, 35.9, 4, "69% C 2p, 26% H 1s"], [14.3, 43.9, 1, "65% C 2p, 22% F 2p"], [18.1, 27.0, 2, "56% C 2p, 29% H 1s"], [18.5, 36.8, 4, "48% C 2p, 25% C 2s"], [23.1, 42.4, 4, "55% C 2s, 29% C 2p"], [27.5, 39.8, 2, "63% C 2s, 24% C 2p"], [34.1, 108.0, 2, "92% F 2s"], [45.4, 73.4, 2, "99% V 3p", "DFT's"], [46.8, 72.0, 1, "96% V 3p", "DFT's"], [49.0, 73.7, 3, "98% V 3p", "DFT's"], [73.5, 40.3, 1, "98% V 3s", "DFT's"], [76.4, 40.6, 1, "98% V 3s", "DFT's"], [280.1, 435.4, 10, "99% C 1s", "DFT's"], [671.7, 1012.9, 2, "100% F 1s", "DFT's"]], "BEB_cross_section_Å²": {"8 eV": 0.017, "10 eV": 0.398, "12 eV": 1.22, "15 eV": 2.77, "20 eV": 6.12, "30 eV": 11.1, "50 eV": 15.4, "70 eV": 16.6, "100 eV": 16.5, "200 eV": 13.6, "500 eV": 8.25, "1000 eV": 5.08}, "its_peak": {"eV": 80, "Å²": 16.7}, "BEB_rate_coefficient_for_Maxwellian_electrons_m³_per_s": {"kT = 2 eV": 6.3e-16, "kT = 3 eV": 4.2e-15, "kT = 5 eV": 2.4e-14, "kT = 10 eV": 1.2e-13}, "agreement": "Its first level, at 7.66 eV, is 3% above ωB97M-V's vertical ionisation energy. Its peak is 15% above that on Hartree–Fock's levels, and its rate at kT = 3 eV is 28% above theirs."}, "in_ωB97M-V": {"dipole_moment_D": 2.75, "mean_polarisability_Å³": 11.7}, "atoms_in_ωB97X-D3(BJ)_Å": "V 0.000 0.000 0.000; C -1.144 -1.683 -0.997; C -1.006 -0.626 -1.931; C -1.693 0.503 -1.420; C -2.255 0.144 -0.170; C -1.916 -1.206 0.091; H -0.724 -2.674 -1.092; H -0.462 -0.670 -2.864; H -1.765 1.470 -1.895; H -2.831 0.791 0.475; H -2.188 -1.771 0.972; F 1.524 0.543 0.839", "run_times": ["ωB97X-D3(BJ) relaxations of a neutral species, with its vibrations, and its single points in four functionals and with spin–orbit coupling, and its ions at that structure, its Hartree–Fock orbitals and its dipole in small fields, in PySCF (12 atoms): 1,676 s on 8 vCPUs (AMD EPYC).", "ωB97X-D3(BJ) single points of a neutral and its cation, with the neutral's Hartree–Fock orbitals and G0W0 levels, in PySCF (12 atoms): 197 s on 4 vCPUs (Intel Xeon)."]}